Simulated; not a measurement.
{"formula": "ZnGeAs2", "space_group": "I-42d", "property": "point defect", "of": {"defect": "As on Ge's site"}, "method": {"name": "HSE06 supercell at one k-point, with the atoms held where r²SCAN left them after a search in PBEsol, and corrected for its size", "program": "VASP 6.6.1, with our DFT code for the band gap and the permittivities, our DFT code for the step to the valence-band top, and pydefect 0.10.1 for the correction", "known_error": "This sort of defect wasn't checked systematically, but donors' levels deeper than 0.1 eV were 0.3 eV from measured ones on average, and anion vacancies' 0.5 eV. Any check of this hybrid's levels against measurement, here or in the notes, used r²SCAN's step from the supercell's highest filled level to the valence-band top. None was repeated with the hybrid's own step, which is used here. That step is calculated in our DFT code, and is taken to be the same in VASP."}, "notes": ["Charges from +1 to −1 were calculated, in a supercell of 48 atoms whose images lie 10.6 Å apart. There, at one k-point, VASP relaxed eight defect structures with PBEsol, and then, with r²SCAN, the best at each charge that the defect held. A relaxation stops, often at its first step in the second functional, once it is predicted to gain under 4 meV more in the first or 8 meV in the second, and that gain is counted. One that runs out of steps may have up to 50 meV left. The size correction (after Kumagai and Oba) uses a static permittivity of 15.0 to 15.5 by axis.", "Only the nearest neighbours are listed, so longer bonds may be left out."], "caution": "The crystal's structure or ground state is in some doubt; see the notes after the results.", "values": {"host_band_gap_eV": 1.03, "stable_charges": [1, 0], "transition_levels": [{"charges": "+1/0", "above_valence_band_eV": 0.91, "below_conduction_band_eV": 0.12}]}, "structure": {"cell": {"a": 5.672, "c": 11.203}, "sites": [["Zn", "4a", 0, 0, 0], ["Ge", "4b", 0, 0, 0.5], ["As", "8d", 0.2509, 0.25, 0.125]], "relaxed_in": "r²SCAN", "starting_structure": "a measured one from the Crystallography Open Database"}, "ground_state": {"method": "r²SCAN", "program": "our DFT code", "energy_above_hull_meV_per_atom": 0, "magnetic_order": "none"}, "notes_on_the_results": {"notes": ["VASP then ran HSE06 on three of the defect's structures and on the perfect cell, with the atoms held. Those are the states that were stable in r²SCAN or might become so, and the hybrid hasn't tested any other charge. The valence-band top is the perfect cell's highest level, moved by HSE06's own step from its k-point to the true top, and the gap of 1.0 eV is HSE06's by our DFT code. The step from the perfect cell's highest filled level to the valence-band top is 0.32 eV, by two HSE06 runs in our DFT code on r²SCAN's structures: the perfect supercell at its one k-point, and the crystal's own cell on a k-mesh. Having only one k-point shifts that level, usually downwards through the exact exchange, and counting the step from it cancels that error.", "As the Fermi level rises through the gap, the defect's charge goes from +1 to 0. (+1/0) lies 0.91 eV above the valence-band top and 0.12 eV below the conduction-band bottom. No negative state was found to be stable in the gap (though the crossing (0/−1) lies only 0.24 eV inside the conduction band).", "Counting from the valence-band top, the study from r²SCAN's energies, in the same gap, has (+1/0) at 0.78 eV.", "At a charge of +1, it has 4 As at 2.46 Å, where Ge had 4 As at 2.44 Å. At a charge of 0, with one unpaired electron and 75% of the atoms' spin on five As, it has 4 As at 2.52 Å, where Ge had 4 As at 2.44 Å.", "The remaining notes are on the crystal's structure and ground state.", "Only estimates put some other structures of this formula higher, so one may still be lower. They rest partly on a stored DFT result in our DFT code's r²SCAN+rVV10, shifted by a fit to the scale of our DFT code's r²SCAN, and partly on a structure that a learned potential relaxed, and DFT didn't.", "At its size, the gap in r²SCAN is typically 20 to 40% too narrow, by our tests, and can be under half the real one."]}, "run_times": {"this_property": ["Our DFT code, r²SCAN single point (8 atoms, 75 k-points): 9 s on 4 vCPUs (AMD EPYC).", "Our DFT code, HSE06 single point with band energies (8 atoms, 75 k-points, bands at 2 k-points): 41 s on 16 vCPUs (AMD EPYC).", "Our DFT code, r²SCAN single point with band energies (8 atoms, 5×5×5 k-mesh, bands at 4 k-points): 22 s on 4 vCPUs (AMD EPYC).", "Our DFT code, r²SCAN DFPT Γ-point phonons, permittivity and Born charges with their ground state (8 atoms, 200 k-points, 4,320-point k-mesh for the field's response in a reduced basis): 29 min on 32 vCPUs (Intel Xeon).", "pydefect, finite-size charge corrections, 14 runs: 2 to 3 s each on 4 vCPUs (AMD EPYC), summing to 36 s.", "Its runs, timed or not, include those on the perfect crystal, and the semilocal search for the defect's structures."]}}